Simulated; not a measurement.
{"material": "amorphous SiO₂/largely crystalline HfO₂ with an oxide layer of 75% Rb and 25% Mg", "family": "dipole layers between amorphous silica and largely crystalline hafnia", "design": {"dopant": "Rb", "codopant": "Mg", "share": 25}, "added_cations_1e14_per_cm2": {"Mg": 1.81, "Rb": 5.44}, "method": "Learned potentials made this structure. NEP89 quenched the two films, and PET-MAD relaxed them, and then, with every mass set to 25 u, melted the middle of the stack at 5000 K, held it at 3200 K for 4.5 ps, cooled it to 1400 K in 9 ps and then to 100 K, and relaxed it. r²SCAN at 500 eV (PAW, Γ point, dipole correction) then relaxed it for up to 12 steps, towards 0.12 eV/Å. Atoms tagged 0 stayed where the potentials put them, and those tagged 2 moved as one body. The undoped stacks' and crystalline oxides' values were calculated beforehand in the DFT code, with the same PAW files. A threshold shift is the vacuum step of a blank, which is the same stack with a layer of HfO₂, less this stack's.", "check_against_measurements": "This method missed its check: for six elements, differences between mean shifts were 0.32 V off, where 0.25 was allowed and predicting no change gives 0.44. That supports a large change's direction, and not its size. The other quantities are unchecked. No measured shift was compared for Rb.", "limits": "There is no silicon channel, gate metal or fixed charge, and the layer was put at the interface by hand. The potentials have no explicit long-range electrostatics. PET-MAD's energies favour large dipoles more than r²SCAN's do, so it probably exaggerates differences between layers. The slab's free faces can set its gap. The melt's height is fixed by an assumed volume for each oxide, which the added thickness mostly repeats.", "note": "This is one small glass. Its step scatters from glass to glass by 0.6 to 1.2 V, depending on the layer, so only the mean of many is a prediction. A state's shares are as the DFT code divides it among the atoms, and another division would give other shares.", "zero_of_the_shifts": "The blank only adds HfO₂ to HfO₂, which should shift nothing, yet its vacuum step lies 0.26 ± 0.05 V from that of the stack with no layer, for an unknown cause. So the zero of these shifts is unsure by about that much, and those from the blank were mostly more negative than the measured ones.", "threshold_shift_of_all_cells_V": {"mean": -1.719, "standard_error": 0.12, "cells": 122, "mean_from_the_stack_with_no_layer": -1.463}, "r2SCAN": {"vacuum_step_hafnia_less_silica_eV": -0.39, "slab_gap_eV": 3.711, "highest_filled_state_shares": {"O": 0.95, "Si": 0.0, "Hf": 0.04, "Mg": 0.01, "Rb": 0.0}, "lowest_empty_state_shares": {"O": 0.58, "Si": 0.06, "Hf": 0.13, "Mg": 0.05, "Rb": 0.19}, "threshold_shift_V": -0.701, "largest_force_left_eV_per_angstrom": 0.103, "dopants": {"Mg": {"effective_coordination_number": 3.91, "oxygen_bond_angstrom": 1.986, "share_of_its_oxygens_on_Si": 0.25, "share_of_its_oxygens_on_Hf": 0.75}, "Rb": {"effective_coordination_number": 5.73, "oxygen_bond_angstrom": 2.98, "share_of_its_oxygens_on_Si": 0.61, "share_of_its_oxygens_on_Hf": 0.48}}, "Si_O_Si_bridges": 45, "oxygens_on_one_Si": 7, "O_O_bonds": 0}, "structure_from_the_learned_potentials": {"cell_angstrom": [10.5, 10.5, 29.0], "elements": "O O O Si O O Si Si O O O O O O Si O O Si Si O O O Si O O Si Si Si Si O O O Si Si O O O O O O O O O Si O Si O O O O O O Si Si Si O Si O Si O Si O O Si O Si Si O O O O O O O Hf Hf O O O Hf O O O Hf O Hf Hf O O O O Hf O Hf O O Hf O Hf O Hf O O Hf O Hf O O O O O O Hf O O O O Hf Hf Hf O O O O O Hf O Hf O O O Hf Hf Hf O O Hf O Hf O O O O O Mg Rb O Rb O Mg Rb Rb Rb O O Rb O", "tags": "0101010001001100011110011111000000101000011100110011001110000000111100112121111221111222211111112111122221221222211122112221111212112112212211211111111111111", "positions_angstrom": [[1.491, 1.993, 8.672], [2.022, 4.701, 9.893], [9.067, 2.102, 5.166], [4.676, 9.273, 11.718], [9.126, 8.83, 7.324], [9.713, 4.806, 16.347], [10.117, 4.784, 8.048], [3.852, 3.66, 6.335], [1.049, 8.034, 7.39], [4.438, 8.481, 10.275], [8.272, 7.332, 5.323], [5.706, 0.946, 7.893], [7.401, 2.086, 9.684], [0.241, 10.121, 8.974], [5.2, 6.271, 6.95], [8.322, 10.027, 5.128], [3.523, 3.583, 7.895], [0.732, 0.987, 9.695], [8.451, 4.142, 15.572], [0.063, 4.116, 13.065], [8.779, 8.488, 11.3], [2.605, 4.09, 5.423], [10.39, 8.672, 8.326], [1.702, 0.65, 10.957], [8.734, 5.921, 11.959], [8.508, 2.018, 10.894], [7.719, 9.71, 11.118], [9.073, 4.489, 12.73], [1.323, 4.971, 5.797], [8.034, 4.657, 5.52], [4.728, 7.453, 5.944], [4.507, 6.543, 8.397], [7.152, 0.854, 8.644], [3.943, 8.838, 6.24], [2.29, 7.164, 9.626], [4.949, 4.838, 6.245], [10.164, 5.034, 9.61], [9.481, 3.463, 7.344], [6.614, 1.457, 5.447], [8.233, 0.871, 7.425], [0.058, 4.29, 5.058], [7.392, 9.99, 9.531], [2.741, 2.174, 12.971], [3.63, 7.796, 9.039], [1.112, 4.947, 7.425], [1.286, 8.006, 5.778], [9.958, 1.826, 10.264], [3.404, 2.565, 10.391], [4.82, 10.1, 5.813], [6.773, 6.34, 7.211], [8.308, 3.31, 11.837], [10.303, 7.473, 9.4], [9.26, 3.594, 5.726], [5.319, 1.043, 6.303], [2.542, 3.295, 9.193], [4.152, 8.51, 12.982], [3.006, 1.467, 11.553], [9.29, 6.03, 7.408], [9.034, 8.709, 5.699], [0.013, 8.662, 5.05], [8.076, 6.075, 6.327], [2.578, 8.879, 5.389], [1.52, 6.485, 5.3], [8.101, 0.973, 5.802], [6.349, 9.276, 11.85], [0.946, 6.196, 9.942], [9.69, 7.266, 12.012], [0.635, 6.666, 11.517], [3.565, 8.89, 7.819], [4.25, 2.17, 5.907], [4.236, 0.363, 11.65], [8.17, 0.65, 11.758], [6.854, 5.301, 23.244], [7.085, 4.428, 16.411], [4.142, 5.538, 23.344], [4.809, 9.076, 19.659], [8.802, 2.567, 15.342], [1.691, 7.272, 15.227], [4.543, 10.023, 17.972], [4.259, 1.636, 23.383], [8.166, 0.187, 23.386], [6.22, 0.024, 19.89], [7.295, 0.201, 15.963], [1.287, 8.36, 19.031], [0.254, 8.672, 17.366], [6.924, 7.229, 22.557], [1.36, 3.494, 21.775], [5.221, 7.251, 23.777], [10.44, 3.419, 23.363], [9.826, 7.757, 13.513], [8.704, 7.706, 16.181], [2.79, 6.21, 16.441], [0.258, 1.824, 17.401], [10.418, 8.265, 15.344], [8.384, 1.288, 20.945], [7.037, 3.843, 20.007], [9.517, 9.009, 23.179], [4.957, 7.093, 19.399], [6.553, 3.476, 18.108], [7.832, 6.235, 18.437], [9.611, 1.571, 19.326], [7.983, 7.987, 23.95], [8.27, 6.112, 21.413], [9.133, 5.038, 22.938], [5.65, 1.885, 21.95], [0.61, 3.857, 17.324], [2.673, 2.045, 22.302], [4.853, 5.326, 21.529], [6.685, 8.569, 18.004], [2.288, 4.951, 22.781], [2.937, 10.428, 23.543], [8.442, 8.942, 21.469], [6.344, 3.807, 21.796], [8.145, 4.721, 14.076], [3.405, 9.567, 21.093], [2.291, 6.949, 20.319], [10.216, 6.698, 23.423], [4.132, 8.865, 23.013], [5.999, 6.633, 17.756], [6.526, 0.267, 17.822], [4.59, 3.586, 23.858], [5.45, 10.446, 23.504], [7.978, 3.226, 22.842], [8.004, 2.016, 18.07], [10.146, 7.284, 19.423], [8.785, 8.133, 18.108], [2.754, 7.674, 17.829], [9.344, 1.73, 22.72], [4.965, 4.83, 18.3], [0.165, 0.281, 23.331], [4.733, 6.6, 16.13], [9.17, 0.838, 16.288], [6.786, 0.046, 21.878], [3.491, 5.455, 19.61], [10.292, 10.23, 15.124], [2.836, 7.279, 23.239], [1.646, 0.149, 21.81], [1.122, 10.248, 19.786], [1.252, 6.756, 22.032], [5.757, 8.7, 21.61], [0.338, 1.791, 21.143], [0.069, 5.086, 21.35], [0.794, 8.725, 22.146], [2.042, 5.132, 18.081], [9.188, 5.477, 19.795], [6.766, 7.522, 14.19], [1.958, 4.197, 15.694], [3.037, 6.105, 12.603], [10.014, 3.619, 19.09], [1.537, 3.326, 13.954], [6.302, 1.822, 13.822], [7.16, 6.465, 9.848], [3.01, 1.688, 18.568], [2.669, 3.83, 20.277], [8.824, 10.277, 18.231], [3.354, 9.685, 15.375], [5.456, 1.986, 17.573]]}, "structure_after_r2SCAN": {"cell_angstrom": [10.5, 10.5, 29.0], "elements": "O O O Si O O Si Si O O O O O O Si O O Si Si O O O Si O O Si Si Si Si O O O Si Si O O O O O O O O O Si O Si O O O O O O Si Si Si O Si O Si O Si O O Si O Si Si O O O O O O O Hf Hf O O O Hf O O O Hf O Hf Hf O O O O Hf O Hf O O Hf O Hf O Hf O O Hf O Hf O O O O O O Hf O O O O Hf Hf Hf O O O O O Hf O Hf O O O Hf Hf Hf O O Hf O Hf O O O O O Mg Rb O Rb O Mg Rb Rb Rb O O Rb O", "tags": "0101010001001100011110011111000000101000011100110011001110000000111100112121111221111222211111112111122221221222211122112221111212112112212211211111111111111", "positions_angstrom": [[1.491, 1.993, 8.672], [1.998, 4.674, 9.889], [9.067, 2.102, 5.166], [4.658, 9.228, 11.715], [9.126, 8.83, 7.324], [9.648, 4.197, 16.51], [10.117, 4.784, 8.048], [3.852, 3.66, 6.335], [1.049, 8.034, 7.39], [4.414, 8.445, 10.279], [8.272, 7.332, 5.323], [5.706, 0.946, 7.893], [7.425, 2.031, 9.725], [0.237, 10.121, 8.958], [5.2, 6.271, 6.95], [8.322, 10.027, 5.128], [3.523, 3.583, 7.895], [0.75, 0.969, 9.69], [8.429, 3.593, 15.632], [0.096, 3.945, 13.048], [8.631, 8.238, 11.223], [2.605, 4.09, 5.423], [10.39, 8.672, 8.326], [1.753, 0.592, 10.906], [8.688, 5.697, 12.064], [8.529, 1.864, 10.939], [7.674, 9.55, 11.057], [9.075, 4.269, 12.818], [1.323, 4.971, 5.797], [8.034, 4.657, 5.52], [4.728, 7.453, 5.944], [4.507, 6.543, 8.397], [7.152, 0.854, 8.644], [3.943, 8.838, 6.24], [2.284, 7.133, 9.638], [4.949, 4.838, 6.245], [10.144, 5.021, 9.607], [9.481, 3.463, 7.344], [6.614, 1.457, 5.447], [8.233, 0.871, 7.425], [0.058, 4.29, 5.058], [7.351, 9.946, 9.492], [2.784, 2.076, 12.932], [3.614, 7.784, 9.041], [1.112, 4.947, 7.425], [1.286, 8.006, 5.778], [9.987, 1.782, 10.301], [3.425, 2.543, 10.364], [4.82, 10.1, 5.813], [6.773, 6.34, 7.211], [8.296, 3.113, 11.917], [10.326, 7.466, 9.384], [9.26, 3.594, 5.726], [5.319, 1.043, 6.303], [2.537, 3.283, 9.193], [4.085, 8.505, 12.985], [3.051, 1.412, 11.504], [9.29, 6.03, 7.408], [9.034, 8.709, 5.699], [0.013, 8.662, 5.05], [8.076, 6.075, 6.327], [2.578, 8.879, 5.389], [1.52, 6.485, 5.3], [8.101, 0.973, 5.802], [6.316, 9.196, 11.846], [0.916, 6.193, 9.946], [9.572, 7.093, 12.026], [0.551, 6.594, 11.517], [3.565, 8.89, 7.819], [4.25, 2.17, 5.907], [4.284, 0.325, 11.576], [8.241, 0.443, 11.715], [6.748, 4.554, 23.253], [7.006, 3.74, 16.409], [4.035, 4.791, 23.353], [4.701, 8.338, 19.654], [8.792, 2.028, 15.316], [1.613, 6.644, 15.204], [4.495, 9.284, 17.959], [4.152, 0.888, 23.392], [8.059, -0.561, 23.395], [6.143, -0.743, 19.878], [7.244, -0.434, 15.935], [1.188, 7.634, 19.091], [0.174, 7.937, 17.415], [6.817, 6.481, 22.567], [1.253, 2.747, 21.784], [5.114, 6.504, 23.786], [10.333, 2.671, 23.372], [9.701, 7.624, 13.503], [8.667, 7.006, 16.144], [2.678, 5.568, 16.474], [0.214, 1.159, 17.443], [10.366, 7.67, 15.389], [8.29, 0.537, 20.948], [6.898, 3.062, 20.011], [9.41, 8.261, 23.188], [4.891, 6.372, 19.371], [6.476, 2.747, 18.1], [7.746, 5.517, 18.435], [9.555, 0.8, 19.356], [7.876, 7.239, 23.96], [8.162, 5.364, 21.422], [9.026, 4.291, 22.947], [5.543, 1.138, 21.96], [0.54, 3.192, 17.436], [2.566, 1.297, 22.311], [4.746, 4.578, 21.538], [6.627, 7.835, 17.888], [2.181, 4.203, 22.79], [2.83, 9.68, 23.552], [8.335, 8.194, 21.478], [6.237, 3.059, 21.805], [8.211, 4.356, 14.204], [3.285, 8.833, 21.074], [2.219, 6.21, 20.344], [10.109, 5.951, 23.433], [4.025, 8.118, 23.022], [5.918, 5.895, 17.723], [6.468, -0.465, 17.819], [4.483, 2.838, 23.867], [5.343, 9.698, 23.513], [7.87, 2.478, 22.851], [7.964, 1.321, 18.049], [10.049, 6.552, 19.45], [8.708, 7.398, 18.087], [2.659, 7.042, 17.857], [9.237, 0.983, 22.729], [4.885, 4.101, 18.298], [0.058, -0.467, 23.34], [4.61, 5.908, 16.119], [9.094, 0.279, 16.304], [6.679, -0.702, 21.887], [3.434, 4.715, 19.65], [10.328, 9.651, 15.295], [2.729, 6.531, 23.248], [1.539, -0.599, 21.819], [0.964, 9.549, 19.786], [1.145, 6.008, 22.041], [5.65, 7.952, 21.619], [0.239, 1.048, 21.166], [-0.032, 4.347, 21.365], [0.687, 7.977, 22.156], [1.972, 4.483, 18.146], [9.094, 4.763, 19.813], [6.655, 7.612, 14.382], [1.858, 3.631, 15.765], [2.942, 6.037, 12.658], [9.942, 2.896, 19.16], [1.48, 3.032, 13.96], [6.132, 1.466, 14.015], [7.033, 5.853, 9.945], [2.95, 0.941, 18.616], [2.578, 3.084, 20.281], [8.736, 9.572, 18.211], [3.09, 9.194, 15.516], [5.384, 1.258, 17.564]]}, "run_times": ["melt and quench of 2 cells with the learned potential PET-MAD, 64 runs (157 atoms): 2,213 to 6,063 s each on 4 vCPUs (AMD EPYC, Intel Xeon).", "r²SCAN relaxation, 122 runs (157 atoms): 121 to 1,077 s each on 16 vCPUs (AMD EPYC, Intel Xeon).", "HSE06 single point, 4 runs (157 atoms): 434 to 821 s each on 16 vCPUs (AMD EPYC, Intel Xeon)."]}